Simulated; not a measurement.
{"material": "amorphous Tm₀.₉Zn₀.₁O₁.₄₅ on Ge", "family": "amorphous insulators on silicon, germanium and other cubic channels", "design": {"channel": "Ge", "host": "Tm", "guest": "Zn", "share": 0.1, "nitrogen": 0}, "what": "one cell of amorphous Tm₀.₉Zn₀.₁O₁.₄₅", "formula": "Tm36Zn4O58", "method": "Quenched from the melt with the learned potential PET-MAD, which also gave the vibrations, and relaxed with its cell in r²SCAN (our DFT code). The gap with vibrations is from one snapshot, so its difference from the gap at rest is noisy. A gap is at Γ. It passes over one filled level for every 20 anions, and up to as many empty ones that are spread over fewer than ten atoms. The optical permittivity is from r²SCAN in VASP.", "check_against_measurements": {"summary": "This method failed its check, against internal photoemission from one group on 12 channels and photoemission from seven groups on silicon. Between channels, a change in the insulator's conduction edge over the channel's valence edge was 0.68 eV off (root mean square), where 0.5 was allowed and predicting no change gives 0.70. A change of insulator was 0.69 eV off for electrons, against 0.64, and 0.87 for holes, against 0.92. Without silica, both were about twice as far off as predicting no change. Against internal photoemission, the conduction edges of insulators other than silica lay 0.5 eV too low on silicon, on average, and 0.5 eV too high on germanium. Barriers for holes were 0.7 eV too high on average, and Al₂O₃'s and HfO₂'s on silicon 0.9 to 2.3 eV too high. Nine of the alloy channels weren't compared, SiGe among them. The channel's gap, which the barrier for electrons subtracts, is unchecked, as are the density, the permittivity and the bonds.", "properties": {}}, "known_limit": "Where our DFT code holds a lanthanide's 4f shell in the core, it uses pslibrary's PAW files with an added f projector. That projector was set by agreement with VASP, so a repeat in VASP isn't wholly independent.", "caveats": ["The learned potential treated Tm as Lu. DFT has Tm with its 4f shell in the core, so the edges leave out any 4f levels.", "By our own rule, a cell is partly crystallised if its cations' strongest Bragg peak is over half a perfect crystal's. Glassy ones have 0.15 to 0.4 of it, and some lie between.", "The hybrid's gaps of these glasses can miss those of real films by about 2 eV either way. Silica's is 9.9 eV against a measured 8.9 (Afanas'ev and Stesmans, 2000)."], "quench_ps": 14.1, "partly_crystallised": false, "density_g_cm3": 8.718, "optical_permittivity_zz": 3.743, "gap_ev": {"r2scan": 3.826, "hse06": 4.848, "dielectric_dependent_pbe0": 5.741, "dielectric_dependent_pbe0_with_vibrations": 5.592}, "cations": {"Tm": {"anions_around": 6.167, "median_bond_angstrom": 2.231}, "Zn": {"anions_around": 4.5, "median_bond_angstrom": 2.023}}, "largest_force_left_ev_angstrom": 0.051, "structure_from_learned_potential": {"lattice_angstrom": [[11.124, 0.0, 0.0], [0.0, 11.124, 0.0], [0.0, 0.0, 11.124]], "sites_fractional": [["Tm", 0.567, 0.7285, 0.7189], ["O", 0.7511, 0.3005, 0.2216], ["O", 0.939, 0.8093, 0.2069], ["Tm", 0.0946, 0.7078, 0.1453], ["Tm", 0.0251, 0.9514, 0.315], ["Tm", 0.5398, 0.9217, 0.9383], ["Tm", 0.7407, 0.2006, 0.0408], ["Tm", 0.7722, 0.4417, 0.8198], ["O", 0.1902, 0.6946, 0.8083], ["O", 0.4102, 0.3062, 0.5394], ["O", 0.4205, 0.8381, 0.3558], ["Tm", 0.0782, 0.461, 0.4041], ["O", 0.2318, 0.8025, 0.0652], ["Zn", 0.2603, 0.6742, 0.3833], ["O", 0.9135, 0.3317, 0.4979], ["Tm", 0.545, 0.9468, 0.2566], ["Tm", 0.5214, 0.457, 0.5451], ["O", 0.9364, 0.1249, 0.344], ["Tm", 0.5775, 0.3987, 0.2001], ["Tm", 0.8764, 0.9284, 0.0622], ["O", 0.1313, 0.1402, 0.6923], ["O", 0.1336, 0.9839, 0.8735], ["Zn", 0.4109, 0.1777, 0.1811], ["O", 0.393, 0.6083, 0.4767], ["Tm", 0.0265, 0.7451, 0.536], ["Tm", 0.0204, 0.1891, 0.8598], ["O", 0.154, 0.8135, 0.3484], ["O", 0.4502, 0.9752, 0.0965], ["Tm", 0.5395, 0.6951, 0.3945], ["Tm", 0.4488, 0.1881, 0.9317], ["Tm", 0.0274, 0.1701, 0.527], ["O", 0.6573, 0.2696, 0.4443], ["Zn", 0.313, 0.7101, 0.9484], ["O", 0.8759, 0.0653, 0.9316], ["Tm", 0.8013, 0.4289, 0.3719], ["Tm", 0.7655, 0.2643, 0.6057], ["O", 0.1292, 0.3523, 0.8131], ["Tm", 0.2407, 0.994, 0.0339], ["O", 0.9538, 0.2702, 0.0353], ["O", 0.8952, 0.8553, 0.4377], ["Tm", 0.637, 0.6678, 0.0643], ["O", 0.4838, 0.7334, 0.9245], ["O", 0.627, 0.1433, 0.6691], ["O", 0.617, 0.5127, 0.3735], ["O", 0.7352, 0.0396, 0.1698], ["Tm", 0.7564, 0.0628, 0.7841], ["Tm", 0.2587, 0.287, 0.6856], ["O", 0.45, 0.5685, 0.7052], ["O", 0.2948, 0.527, 0.9627], ["O", 0.6719, 0.6105, 0.8554], ["O", 0.6514, 0.7418, 0.5378], ["O", 0.4102, 0.8282, 0.6878], ["Tm", 0.8326, 0.7312, 0.85], ["O", 0.7224, 0.3897, 0.9906], ["Tm", 0.8161, 0.717, 0.3111], ["Tm", 0.2949, 0.6797, 0.6432], ["O", 0.6808, 0.4311, 0.6495], ["O", 0.8498, 0.2588, 0.7835], ["O", 0.635, 0.7708, 0.2405], ["O", 0.6247, 0.0965, 0.9171], ["O", 0.4012, 0.3534, 0.2613], ["O", 0.1943, 0.5741, 0.2637], ["O", 0.347, 0.0732, 0.5784], ["O", 0.9161, 0.5932, 0.4181], ["O", 0.7217, 0.8299, 0.9935], ["Tm", 0.8952, 0.4528, 0.085], ["O", 0.3795, 0.019, 0.8732], ["Tm", 0.1102, 0.5274, 0.8783], ["Tm", 0.7574, 0.9086, 0.557], ["O", 0.9417, 0.7877, 0.702], ["Tm", 0.467, 0.5004, 0.8877], ["O", 0.2891, 0.1884, 0.0563], ["Tm", 0.2676, 0.9753, 0.723], ["O", 0.1707, 0.3233, 0.2674], ["O", 0.6963, 0.8784, 0.7513], ["O", 0.1623, 0.3194, 0.5178], ["Tm", 0.5189, 0.1378, 0.5202], ["O", 0.9732, 0.7824, 0.9713], ["O", 0.7781, 0.5804, 0.1732], ["Tm", 0.2913, 0.2459, 0.393], ["O", 0.5469, 0.2408, 0.0911], ["O", 0.412, 0.3293, 0.8166], ["O", 0.6462, 0.0043, 0.4277], ["O", 0.1884, 0.8514, 0.5868], ["Zn", 0.0698, 0.8282, 0.8308], ["O", 0.9155, 0.5485, 0.871], ["O", 0.0641, 0.0266, 0.1405], ["Tm", 0.7523, 0.1401, 0.3306], ["O", 0.1506, 0.6, 0.5295], ["O", 0.9564, 0.4029, 0.2601], ["Tm", 0.0322, 0.2176, 0.1998], ["O", 0.8596, 0.0773, 0.6019], ["O", 0.5073, 0.5275, 0.0837], ["Tm", 0.2652, 0.4436, 0.1461], ["O", 0.1579, 0.0824, 0.3975], ["O", 0.4196, 0.0968, 0.3359], ["Tm", 0.2876, 0.9458, 0.4397], ["O", 0.0747, 0.5309, 0.0646]]}, "structure_after_r2scan": {"lattice_angstrom": [[11.06, -0.072, 0.214], [-0.072, 11.037, -0.078], [0.214, -0.078, 11.35]], "sites_fractional": [["Tm", 0.5675, 0.7259, 0.7178], ["O", 0.7549, 0.3018, 0.2165], ["O", 0.9336, 0.8082, 0.2085], ["Tm", 0.099, 0.7075, 0.1606], ["Tm", 0.0178, 0.9559, 0.3144], ["Tm", 0.5359, 0.921, 0.9356], ["Tm", 0.7418, 0.196, 0.0351], ["Tm", 0.7689, 0.436, 0.8256], ["O", 0.1922, 0.6938, 0.8122], ["O", 0.4151, 0.3053, 0.5397], ["O", 0.409, 0.8308, 0.3508], ["Tm", 0.0807, 0.4621, 0.4044], ["O", 0.2288, 0.8066, 0.0669], ["Zn", 0.2643, 0.6805, 0.3866], ["O", 0.9176, 0.3352, 0.5016], ["Tm", 0.5416, 0.9448, 0.2503], ["Tm", 0.5279, 0.4562, 0.5481], ["O", 0.9373, 0.1339, 0.3402], ["Tm", 0.5897, 0.4044, 0.191], ["Tm", 0.8764, 0.9249, 0.063], ["O", 0.1352, 0.1434, 0.6911], ["O", 0.1315, 0.9888, 0.8727], ["Zn", 0.4147, 0.1723, 0.1807], ["O", 0.3926, 0.6026, 0.4821], ["Tm", 0.0229, 0.7506, 0.531], ["Tm", 0.0216, 0.1886, 0.8584], ["O", 0.1436, 0.8172, 0.3545], ["O", 0.4483, 0.9818, 0.0946], ["Tm", 0.5346, 0.6945, 0.3958], ["Tm", 0.4478, 0.1904, 0.9354], ["Tm", 0.0339, 0.1733, 0.5273], ["O", 0.6654, 0.2703, 0.4484], ["Zn", 0.308, 0.7114, 0.9481], ["O", 0.8758, 0.0624, 0.9333], ["Tm", 0.8043, 0.4256, 0.3766], ["Tm", 0.7698, 0.2561, 0.6066], ["O", 0.1299, 0.3548, 0.8147], ["Tm", 0.2338, 0.9966, 0.0309], ["O", 0.9585, 0.2708, 0.0344], ["O", 0.8854, 0.8595, 0.4377], ["Tm", 0.6316, 0.668, 0.0653], ["O", 0.4808, 0.731, 0.9244], ["O", 0.6439, 0.1008, 0.6431], ["O", 0.6247, 0.517, 0.3788], ["O", 0.7301, 0.0397, 0.164], ["Tm", 0.7673, 0.0526, 0.7845], ["Tm", 0.2615, 0.2911, 0.6841], ["O", 0.4462, 0.5659, 0.7049], ["O", 0.2912, 0.5278, 0.9661], ["O", 0.6654, 0.6051, 0.855], ["O", 0.6449, 0.7474, 0.5337], ["O", 0.411, 0.8263, 0.6954], ["Tm", 0.8317, 0.7282, 0.8485], ["O", 0.7176, 0.3894, 0.9973], ["Tm", 0.808, 0.7153, 0.3155], ["Tm", 0.2918, 0.6798, 0.6425], ["O", 0.6779, 0.4197, 0.6581], ["O", 0.8447, 0.2517, 0.7868], ["O", 0.6295, 0.7692, 0.2379], ["O", 0.6244, 0.0989, 0.9064], ["O", 0.4136, 0.3538, 0.2641], ["O", 0.2059, 0.5798, 0.2638], ["O", 0.348, 0.0706, 0.5768], ["O", 0.9173, 0.5962, 0.413], ["O", 0.7156, 0.83, 0.9917], ["Tm", 0.8918, 0.4516, 0.0903], ["O", 0.3765, 0.0207, 0.8755], ["Tm", 0.1077, 0.5296, 0.8884], ["Tm", 0.7404, 0.9247, 0.5521], ["O", 0.9529, 0.7779, 0.7058], ["Tm", 0.4645, 0.504, 0.8845], ["O", 0.2862, 0.1923, 0.0661], ["Tm", 0.2703, 0.9757, 0.723], ["O", 0.1783, 0.3324, 0.2727], ["O", 0.7031, 0.8685, 0.7496], ["O", 0.1679, 0.3262, 0.5202], ["Tm", 0.5203, 0.1355, 0.5138], ["O", 0.967, 0.7839, 0.9667], ["O", 0.7626, 0.5741, 0.174], ["Tm", 0.2977, 0.2523, 0.3915], ["O", 0.549, 0.2405, 0.0893], ["O", 0.4129, 0.3271, 0.8176], ["O", 0.6408, 0.0037, 0.4114], ["O", 0.1935, 0.8511, 0.588], ["Zn", 0.0695, 0.8277, 0.8311], ["O", 0.9114, 0.5443, 0.8791], ["O", 0.0594, 0.0265, 0.1393], ["Tm", 0.7532, 0.1423, 0.3207], ["O", 0.1485, 0.6067, 0.5242], ["O", 0.9594, 0.4035, 0.2605], ["Tm", 0.0425, 0.2248, 0.1955], ["O", 0.8755, 0.0748, 0.604], ["O", 0.4935, 0.5258, 0.0861], ["Tm", 0.2887, 0.4488, 0.1503], ["O", 0.1579, 0.0861, 0.3958], ["O", 0.42, 0.0951, 0.3364], ["Tm", 0.282, 0.9484, 0.4383], ["O", 0.0665, 0.5407, 0.0717]]}, "run_times": ["r²SCAN and HSE06 on the channel's crystal in our DFT code (8 atoms): 44 s on 16 vCPUs (Intel Xeon).", "melt, quench and vibrations of the glass with PET-MAD, 6 runs (98 atoms): 1,172 to 2,228 s each on 4 vCPUs (AMD EPYC, Intel Xeon).", "r²SCAN relaxation of the glass in our DFT code, 6 runs (98 atoms): 175 to 570 s each on 16 vCPUs (AMD EPYC, Intel Xeon).", "levels of the glass in our DFT code, once with HSE06 and twice with dielectric-dependent PBE0, 6 runs (98 atoms): 226 to 388 s each on 16 vCPUs (AMD EPYC, Intel Xeon).", "melt and quench of the insulator on the channel with PET-MAD, 10 runs (229 atoms): 565 to 1,165 s each on 16 vCPUs (AMD EPYC, Intel Xeon).", "r²SCAN relaxation of the stack in our DFT code, 10 runs (229 atoms): 271 to 561 s each on 16 vCPUs (AMD EPYC, Intel Xeon)."]}